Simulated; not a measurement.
{"formula": "Ni3PtSi4", "space_group": "P2_1/m", "property": "dilute substitutional solute", "of": {"solute": "P"}, "method": {"name": "r²SCAN supercell, relaxed in a fixed cell and corrected for its strain", "program": "dft", "known_error": "In pure non-magnetic metals, plain r²SCAN missed 22 measured heats of solution by 0.13 eV on average and up to 0.5, 32 changes of volume by 0.6 Å³ and up to 3.8, with transition metals' the worst, and 18 bindings with a vacancy by 0.07 eV and up to 0.2, and all three heats at saturation were 0.3 to 0.7 eV too high; no compound was checked."}, "notes": ["One atom of P took the place of one of Si or Ni or Pt in a supercell of 96 atoms that repeats every 10.4 Å, and the atoms were relaxed in the fixed cell. Each of eight unlike sites was calculated.", "No site between the atoms was calculated. Each relaxation kept its starting symmetry, so a lower form with less would have been missed. Zero-point motion and the entropy of vibrations are left out.", "An element's sites are numbered in the order in which the structure lists them.", "The values leave out spin–orbit coupling."], "structure": {"cell": {"a": 5.217, "b": 3.423, "c": 11.401, "beta": 90.28}, "sites": [["Ni", "2e", 0.0028, 0.25, 0.3506], ["Ni", "2e", 0.5063, 0.25, 0.9011], ["Ni", "2e", 0.5065, 0.25, 0.4096], ["Pt", "2e", 0.0048, 0.25, 0.8423], ["Si", "2e", 0.1781, 0.25, 0.5401], ["Si", "2e", 0.2009, 0.25, 0.0415], ["Si", "2e", 0.6632, 0.25, 0.219], ["Si", "2e", 0.676, 0.25, 0.6957]], "relaxed_in": "r²SCAN", "starting_structure": "an ordered model of a disordered alloy, made by putting other elements into a structure from the Materials Project or the Crystallography Open Database and relaxing it with the learned potential PET-OMat"}, "values": {"replaces": "Si", "site": ["Si", "2e", 0.1781, 0.25, 0.5401], "heat_of_solution_from_its_element_eV": -0.11, "chemical_potential_of_the_replaced_atom_for_that_heat_from_its_element_eV": -0.31, "heat_of_solution_at_saturation_eV": 0.54, "change_of_volume_Å3_per_solute_atom": 0.1}, "ground_state": {"method": "r²SCAN", "program": "dft", "energy_above_hull_meV_per_atom": 6, "magnetic_order": "none"}, "notes_on_the_results": {"notes": ["Its heat of solution on Si1 is −0.11 eV, counted from black P (space group Cmce; measured enthalpies usually start from red P or else from white P, which lies higher), so dissolving it gives off heat. That is for the growth of the host that favours the solute most, with a chemical potential, counted from the element at 0 K, of −0.31 eV for Si, in equilibrium with solid NiPtSi₂ (structure by analogy) and solid Ni₂Si from the Materials Project. It would be 0.01 eV on Si3, 0.11 eV on Si4, 0.23 eV on Si2, 1.90 eV on Ni2, 2.06 eV on Pt, 2.21 eV on Ni1 and 2.30 eV on Ni3, in the growth that favours each. So those differences aren't site preferences. In a growth in which the host is poorest in Si, the P prefers the site of Si1 to that of Ni2 by 2.21 eV. In a growth in which the host is poorest in Ni, the P prefers the site of Si1 to that of Ni2 by 1.79 eV. In a growth in which the host is poorest in Pt, the P prefers the site of Si1 to that of Ni2 by 1.79 eV. At saturation the heat on Si1 is 0.54 eV, with chemical potentials, counted from the elements at 0 K, of −0.64 eV for P and −0.31 eV for Si, in equilibrium with solid NiSi from the Materials Project, solid PtP₂ from the Materials Project and solid Ni₂Si from the Materials Project. The higher that is, the less dissolves.", "Relaxing moves the nearest atoms: 6 Ni by 0.03 Å inwards on average; 2 Si by 0.03 Å outwards on average. By the cell's stress and the host's bulk modulus, each atom of P would hardly change the crystal's volume, by 0.1 Å³. No moment was put on the solute."]}, "run_times": {"this_property": ["Choice of a supercell: 2 s on 16 vCPUs (Intel Xeon).", "r²SCAN single point, 19 runs: from 23 s (16 atoms, 720 k-points) to 10 min (96 atoms, 120 k-points) on 16 vCPUs (AMD EPYC), summing to 82 min.", "r²SCAN relaxation in a fixed cell, 16 runs (96 atoms, 3×3×3 k-mesh): from 2.0 min (4 steps) to 4.8 min (8 steps) on 16 vCPUs (AMD EPYC), summing to 48 min.", "Together these used 35 vCPU-hours.", "Its runs, timed or not, include those on the perfect crystal, but not any shared ones behind its elements' energies and its competing phases."]}}